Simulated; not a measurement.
{"formula": "K3Ag2PbCl9", "space_group": "P-3m1", "property": "optical response and colour of a metal", "method": {"name": "r²SCAN+rVV10", "program": "dft", "known_error": "In our tests on 21 metals, its reflectance near 633 nm missed the measured one by 4 percentage points in the median, but by 19 to 28 in copper, TiN and AuAl₂, and in an earlier test by 38 in VN."}, "notes": ["The spectrum is that of independent particles, without local fields or spin–orbit coupling. The free electrons' damping isn't calculated, but taken as 0.1 eV. The transitions between bands are smeared by 0.1 eV, and their lifetimes, which would smooth peaks and dips, are left out.", "A reflectance is a flat surface's at normal incidence, and the colour is that of its mirror reflection in daylight. They and ε are means over polarisations. The film is free-standing and has that mean ε, and the sunlight is AM1.5G. The sphere is far smaller than the wavelength, and a value for a range is a mean over photon energy. The dip is the lowest clear local minimum from 390 to 750 nm, and its place is only rough.", "The lowest plasmon is taken as the first energy at which ε₁ rises through zero with an ε₂ under 2, or under 5 if that zero is sharp. The strongest peak of energy loss can lie far higher."], "caution": "The crystal's structure or ground state is in some doubt; see the notes after the results.", "values": {"unscreened_plasma_energy_of_free_electrons_eV": 1.81, "least_unscreened_plasma_energy_over_polarisations_eV": 1.56, "polarisation_of_plasmon_and_onset": "across c", "lowest_plasmon_eV": 2.05, "interband_onset_eV": null, "width_of_clear_window_above_plasmon_eV": 2.84, "reflectance_percent": {"450 nm": 3, "550 nm": 3, "633 nm": 25, "650 nm": 26}, "permittivity_at_633_nm": {"ε1": -0.37, "ε2": 1.5}, "dip_in_reflectance": {"wavelength_nm": 510, "reflectance_percent": 1}, "interband_ε2": {"0.5 eV": 14, "0.75 eV": 8.3, "1 eV": 5.4, "1.25 eV": 3.1, "1.5 eV": 2.9, "2 eV": 1.2, "3 eV": 0.51, "5 eV": 1.5}, "plasmonic_quality_−ε1/ε2_at_633_nm": 0.25, "colour_CIELAB": {"L*": 32, "a*": 39, "b*": 20, "C*": 44}, "sunlight_absorbed_by_an_opaque_piece_percent": 73, "daylight_through_a_10_nm_film_percent": 92, "width_of_hyperbolic_range_eV": 0.0, "absorption_of_a_small_sphere_in_water_um2_per_um3": {"400 to 700 nm": 11, "700 to 1350 nm": 26}, "mean_interband_ε2_from_800_to_2500_nm": 6.0}, "structure": {"cell": {"a": 7.287, "c": 9.132}, "sites": [["K", "1a", 0, 0, 0], ["K", "2d", "1/3", "2/3", 0.2814], ["Ag", "2d", "1/3", "2/3", 0.8409], ["Pb", "1b", 0, 0, 0.5], ["Cl", "3e", 0.5, 0, 0], ["Cl", "6i", 0.1692, 0.8308, 0.6746]], "relaxed_in": "r²SCAN+rVV10", "starting_structure": "a calculated one from the Alexandria database"}, "ground_state": {"method": "r²SCAN+rVV10", "program": "dft", "energy_above_hull_meV_per_atom": 58, "magnetic_order": "none"}, "notes_on_the_results": {"notes": ["The free electrons' plasma energy is 1.81 eV (1.9 across c and 1.6 along c). The plasmon is given for light polarised across c, where the crystal conducts best. That polarisation's ε₁ first rises through zero at 1.48 eV, but with an ε₂ of 2.2 that is too damped to count as a plasmon. With such a loss a zero counts only if its width is under a fifth of its energy, and this one's width is 0.99 eV. The lowest zero that is sharp, or has little loss, is the plasmon at 2.05 eV. By axis, the lowest plasmons are: 2.05 eV (a zero at 1.48 eV is too damped) across c and 2.05 eV (a zero at 0.88 eV is too damped) along c.", "Up to 8 eV, the mean ε₂ of the transitions between bands has local peaks of 2.8 at 5.6 eV and 2.1 at 6.4 eV. For light polarised across c, the ε₂ of the transitions between bands is already over 1 at 0.3 eV, the lowest energy that is looked at, so no onset is given. But it falls under 1 higher up. Counting only energies below 5 eV, it stays there longest from 2.05 eV, and that stretch ends at 4.89 eV. It stays under 1 from the plasmon up to 4.89 eV, which is a clear window of 2.84 eV.", "At 633 nm, depending on the polarisation, it reflects 24% across c and 27% along c, a contrast of 3 points.", "Between 0.5 and 5 eV, a small sphere of it in water absorbs with its most prominent peak at 1.24 eV, where its cross-section for each volume is 39 μm² per μm³ and ε is −2.5 + 2.3i for the polarisation that absorbs most. The sphere's plasmon needs ε₁ near −3.5 and a small ε₂.", "From 1.54 eV to 1.76 eV, ε₁ is negative for one polarisation and positive for another, and that is the widest of several such stretches. But to count as hyperbolic it has to be larger in size than ε₂ in both, and no such range is 0.05 eV wide. Within that stretch it comes nearest at 1.57 eV, where ε is 0.16 + 2.5i across c and −0.37 + 4.6i along c.", "The remaining notes are on the crystal's structure and ground state.", "The ground state's Fermi level lies about 1.0 eV below a gap of about 2.5 eV, with 2 holes between them for every 15 atoms.", "In our runs, under 1% of the halogen-rich crystals that began from a measured structure were metals without moments. So the real crystal may distort, split its valences or take moments, and have a gap, though HSE06 seldom opened one in such a metal's own structure."]}, "run_times": {"this_property": ["r²SCAN+rVV10 single point with independent-particle optics (15 atoms, 144 k-points, 186 bands, k·p interpolation between the k-points): 51 s on 16 vCPUs (Intel Xeon)."]}}